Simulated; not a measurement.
{"reaction": "[GaMe2(SH)]2 → 2 GaMe2(SH)", "what": "Splitting the dimer of dimethyl(sulfanyl)gallium, in the gas", "ligands": {"Me": "methyl", "SH": "sulfanyl"}, "about": "Each species is calculated as one uncharged molecule in vacuum, in its lowest form found, whatever its form in a real solid, liquid or vapour. Molecules are chosen to fill series, and some have never been made.", "series": ["Splitting the dimer of MMe2(SH), in the gas", "Splitting the dimer of Ga(SH)Z2, in the gas", "Splitting the dimer of GaMe2Z, in the gas"], "method": {"program": "The DFT code, in Gaussian basis sets, with all electrons and scalar relativity (X2C).", "structures": "Shapes, conformers and spins were searched with the learned potential OrbMol-v2. The lowest few of each spin were then relaxed in PBE0-D3(BJ), which also gave the harmonic vibrations. That used x2c-TZVPPall on C and H, and the energies' basis on other atoms.", "energies": "Single points on those structures, each with a search for lower electronic states, in x2c-TZVPPall (quadruple zeta from K on) with added diffuse functions, and with no counterpoise correction. Open shells are unrestricted, and so is a singlet where that lowers it. Each species has the spin that is lowest in ωB97M-V, which is the main method. ωB97M(2) is a double hybrid.", "CCSD(T)": "On restricted Hartree–Fock orbitals, in x2c-TZVPPall, plus MP2's change on going to x2c-QZVPPall with added diffuse functions. Hf to Hg instead have cc-pwCVTZ-PP and cc-pwCVQZ-PP, with core potentials. The valence is correlated, with any shells just under it, and the rest is frozen. It isn't extrapolated to a complete basis.", "thermal_terms": "An ideal gas at 1 bar, of rigid rotors with PBE0-D3(BJ)'s unscaled harmonic vibrations. The entropy of modes under about 100 cm⁻¹ is damped by Grimme's formula. Only one conformer counts, so entropies and free energies of floppy molecules are rough. All the methods share these terms, and the spin–orbit shift.", "charges_and_bond_orders": "Intrinsic charges and spin populations come from the DFT code's own form of intrinsic atomic orbitals, and bond orders are Wiberg–Mayer indices in similar orbitals.", "spin_orbit_coupling": "Only degenerate radicals' first-order lowering is counted, from their PBE0 orbitals, or for a free atom from the DFT code's built-in PBE atom."}, "check_against_measurements": "This reaction counts as unchecked, as the check had too few cases like it. On 20 measured enthalpies of splitting dimers (halides of Li, Na, K, Al, Ga, In, Sn and Fe, and Al2Me6), ωB97M-V is off by a mean of 5 kJ/mol (3.1%), and passes the marks that were set beforehand.", "check_of_the_search": "Of 139 random reactions that were searched again, with 2.5 times the effort and other random starts, 0 of 263 species and 2 of 32 saddles came out over 4 kJ/mol lower. The largest fall in a barrier was 41 kJ/mol (13%). The reaction enthalpies moved by a mean of 0.1 kJ/mol (0.04%). That leaves out 1 whose repeat hadn't ended.", "products_less_reactants": {"enthalpy_at_298_K_kJ_per_mol": {"ωB97M-V": 118.2, "PBE0-D3(BJ)": 126.4, "r²SCAN-D4": 123.6, "ωB97M(2)": 121.1, "CCSD(T)": 121.2}, "agreement": "The 5 values agree on its sign. They span 8 kJ/mol, or 7% of ωB97M-V's.", "its_parts_kJ_per_mol": {"ωB97M-V electronic energy": 124.6, "spin–orbit shift": 0.0, "PBE0-D3(BJ) zero-point energy": -7.5, "heating to 298 K": 1.2}, "PBE0-D3(BJ)_entropy_at_298_K_J_per_mol_K": 213, "ωB97M-V_Gibbs_energy_at_1_bar_kJ_per_mol": {"298 K": 55, "500 K": 12, "700 K": -29}, "D3(BJ)_dispersion's_part_of_PBE0's_value_kJ_per_mol": 24.4}, "ceilings_on_the_rate": {"method": "A rough ceiling, as no path was searched: the equilibrium constant, times the rate at which the two products would rejoin if every collision of hard spheres 5 Å across did so, and at most kT/h. A barrier to rejoining, a change of spin or the need to line up makes the real rate lower, perhaps by powers of ten. It's the forward rate alone, in the high-pressure limit, so a small molecule at a reactor's pressure can be far slower, and a surface far faster. The rates aren't checked against measurements, and an error of 10 kJ/mol changes one 8-fold at 300 °C. The methods share their entropies, whose error can be tenfold too, and isn't in the spread.", "200 °C": {"log10_of_the_rate_per_s": {"ωB97M-V": 7.4, "PBE0-D3(BJ)": 6.5, "r²SCAN-D4": 6.8, "ωB97M(2)": 7.1, "CCSD(T)": 7.1}, "spread_across_methods_in_powers_of_ten": 0.9, "in_ωB97M-V": {"set_by": "the products' parting", "ΔH_kJ_per_mol": 116, "log10_of_the_prefactor_of_exp(−ΔH/RT)_per_s": 20.2}}, "300 °C": {"log10_of_the_rate_per_s": {"ωB97M-V": 9.6, "PBE0-D3(BJ)": 8.9, "r²SCAN-D4": 9.1, "ωB97M(2)": 9.4, "CCSD(T)": 9.3}, "spread_across_methods_in_powers_of_ten": 0.7, "in_ωB97M-V": {"set_by": "the products' parting", "ΔH_kJ_per_mol": 114, "log10_of_the_prefactor_of_exp(−ΔH/RT)_per_s": 20.0}}, "400 °C": {"log10_of_the_rate_per_s": {"ωB97M-V": 11.1, "PBE0-D3(BJ)": 10.5, "r²SCAN-D4": 10.7, "ωB97M(2)": 10.9, "CCSD(T)": 10.9}, "spread_across_methods_in_powers_of_ten": 0.6, "in_ωB97M-V": {"set_by": "the products' parting", "ΔH_kJ_per_mol": 113, "log10_of_the_prefactor_of_exp(−ΔH/RT)_per_s": 19.9}}}, "species": [{"species": "[GaMe2(SH)]2", "name": "dimethyl(sulfanyl)gallium dimer", "formula": "C4H14Ga2S2", "spin": "singlet", "starts_relaxed": {"by the learned potential": 64, "by DFT, until clearly higher": 4}, "in_PBE0-D3(BJ)": {"bonds_to_the_centre": [{"ligand": "Me", "count": 4, "distances_Å": {"Ga–C": 1.956}, "bond_order": 0.89, "relaxed_force_constant_N_per_m": 235, "ligand's_intrinsic_charge_e": -0.29}, {"ligand": "SH", "count": 2, "binds": "bridging", "distances_Å": {"Ga–S": [2.42, 2.42]}, "sum_of_those_bonds'_orders": 1.22, "ligand's_intrinsic_charge_e": -0.13}], "angles_degrees": {"C–Ga–C": [130], "C–Ga–S": [105, 108], "S–Ga–S": [95]}, "distance_between_the_centres_Å": 3.256, "bond_order_between_the_centres": 0.06, "centre's_charge_e": {"intrinsic": 0.71, "Bader": 1.32}, "dipole_moment_D": 1.18, "highest_filled_level_eV": -7.43, "orbital_gap_eV": 6.87, "zero_point_energy_kJ_per_mol": 432.5, "entropy_at_298_K_J_per_mol_K": 536, "strongest_harmonic_infrared_bands_[cm⁻¹,km/mol]": [[255, 68], [275, 50], [762, 94], [772, 148], [3140, 66]], "atoms_Å": "Ga 0.000 0.000 0.000; C -1.712 -0.372 0.871; H -1.598 -1.105 1.670; H -2.123 0.543 1.302; H -2.429 -0.762 0.147; C 0.426 1.208 -1.476; H -0.141 0.932 -2.367; H 0.170 2.235 -1.211; H 1.488 1.174 -1.724; S 1.619 0.503 1.727; H 0.997 -0.188 2.695; Ga 2.824 -1.393 0.827; C 3.027 -2.706 2.263; H 2.072 -2.912 2.748; H 3.420 -3.644 1.868; H 3.722 -2.334 3.018; C 4.158 -0.630 -0.381; H 4.930 -0.110 0.190; H 4.635 -1.417 -0.967; H 3.707 0.084 -1.072; S 1.006 -2.119 -0.597; H 0.375 -2.834 0.348"}}, {"species": "GaMe2(SH)", "name": "dimethyl(sulfanyl)gallium", "formula": "C2H7GaS", "spin": "singlet", "starts_relaxed": {"by the learned potential": 24, "by DFT, until clearly higher": 1}, "in_PBE0-D3(BJ)": {"bonds_to_the_centre": [{"ligand": "Me", "count": 2, "distances_Å": {"Ga–C": 1.952}, "bond_order": 0.88, "relaxed_force_constant_N_per_m": 236, "ligand's_intrinsic_charge_e": -0.29}, {"ligand": "SH", "count": 1, "distances_Å": {"Ga–S": 2.211}, "bond_order": 1.09, "relaxed_force_constant_N_per_m": 195, "ligand's_intrinsic_charge_e": -0.24}], "angles_degrees": {"C–Ga–C": [128], "C–Ga–S": [115, 117]}, "centre's_charge_e": {"intrinsic": 0.81, "Bader": 1.3}, "dipole_moment_D": 2.02, "highest_filled_level_eV": -7.31, "orbital_gap_eV": 6.69, "zero_point_energy_kJ_per_mol": 212.5, "entropy_at_298_K_J_per_mol_K": 374, "strongest_harmonic_infrared_bands_[cm⁻¹,km/mol]": [[381, 37], [552, 23], [604, 38], [735, 39], [784, 74]], "atoms_Å": "Ga 0.000 0.000 0.000; C -1.691 -0.909 0.356; H -2.518 -0.447 -0.185; H -1.629 -1.962 0.080; H -1.910 -0.858 1.425; C 0.262 1.753 -0.813; H 0.050 1.695 -1.883; H -0.426 2.483 -0.382; H 1.284 2.109 -0.684; S 1.859 -1.047 0.580; H 1.242 -2.145 1.044"}}], "notes_on_the_results": {"remarks": ["The dimer is bridged by 2 SH."]}, "run_times": ["search over shapes, conformers and spins, with the learned potential OrbMol-v2, 2 runs (11 to 22 atoms): 23 to 174 s each on 4 vCPUs (AMD EPYC, Intel Xeon).", "PBE0-D3(BJ) relaxations and vibrations, in the DFT code (22 atoms): 1,133 s on 8 vCPUs (AMD EPYC).", "single points in four functionals, with PBE0's charges and bond orders, in the DFT code (22 atoms): 199 s on 8 vCPUs (AMD EPYC).", "PBE0-D3(BJ) relaxations and vibrations, in the DFT code (11 atoms): 97 s on 4 vCPUs (AMD EPYC).", "single points in four functionals, with PBE0's charges and bond orders, in the DFT code (11 atoms): 55 s on 4 vCPUs (AMD EPYC).", "CCSD(T) in a triple-zeta basis, and MP2 in a quadruple-zeta one, in the DFT code (22 atoms): 31 s on one H200.", "CCSD(T) in a triple-zeta basis, and MP2 in a quadruple-zeta one, in the DFT code (11 atoms): 25 s on 16 vCPUs (AMD EPYC)."]}